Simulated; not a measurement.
{"formula": "ZrCu5", "space_group": "F-43m", "property": "surface energy and work function", "of": {"face": "(1 0 0)", "terminations": ["Cu, with 2 Cu at 0.86 Å beneath it as cut", "2 Cu, with Zr at 0.85 Å beneath it as cut"]}, "method": {"name": "r²SCAN on a slab", "program": "dft", "known_error": "In our r²SCAN tests, work functions were 0.2 eV too low on average and up to 0.7 (37 faces of 16 crystals), and five elements' mean surface energies within 21% of measurement; compounds' are untested."}, "notes": ["The surface stress is rough: in our test on one face of a metal, it went from 0.8 to 1.9 N/m with the mesh and the thickness.", "The cut breaks 42.9 Cu–Cu (2.43 to 2.83 Å) and 25.8 Zr–Cu (2.83 to 2.96 Å) bonds per nm², for the two new faces together.", "The slab's two sides differ, so its energy and stress are their means, and any pair of numbers is in the order of the terminations.", "The slab is bare and stoichiometric. A learned potential (PET-OMat) chose its cut and starting positions, from which r²SCAN relaxed it, with its middle held. A reconstruction may have been missed, and no other thickness was tried."], "structure": {"cell": {"a": 6.824}, "sites": [["Zr", "4a", 0, 0, 0], ["Cu", "4c", 0.25, 0.25, 0.25], ["Cu", "16e", 0.6241, 0.6241, 0.6241]], "relaxed_in": "r²SCAN", "starting_structure": "a calculated one from the Materials Project", "slab": {"atoms": 30, "thickness_A": 17.1, "surface_cell": {"a": 4.83, "b": 4.83, "gamma": 90.0}}}, "values": {"mean_surface_energy_J_per_m2": 1.81, "work_function_eV": [4.58, 4.55], "mean_tensile_surface_stress_averaged_over_directions_N_per_m": 1.7, "outer_atoms_move_out_from_slab_middle_A": [{"Cu": -0.4}, {"Cu": 0.0}]}, "ground_state": {"method": "r²SCAN", "program": "dft", "energy_above_hull_meV_per_atom": 1, "magnetic_order": "none"}, "notes_on_the_results": {"notes": ["Another cut of this face gives 1.78 J/m²."]}, "run_times": {"this_property": ["The learned potential PET-OMat, first guess at the structure, which DFT may not use (6 atoms): 7 s on 4 vCPUs (Intel Xeon).", "The learned potential PET-OMat, screening and relaxations of candidate slabs, 3 runs (at most 112 atoms): from 47 s (1 face) to 3.1 min (7 faces) on 16 vCPUs, summing to 4.7 min.", "r²SCAN relaxation in a fixed cell, 6 runs (cell with vacuum): from 32 s (30 atoms, 64 k-points, 4 steps) to 1.9 min (30 atoms, 48 k-points, 4 steps) on 16 vCPUs, summing to 7.2 min.", "r²SCAN single point, 8 runs: from 24 s (12 atoms, 1,216 k-points) to 3.9 min (60 atoms, 64 k-points, cell with vacuum) on 16 vCPUs, summing to 16 min.", "r²SCAN single point, 3 runs (6 atoms): from 2.8 min (2,736 k-points) to 4.7 min (2,592 k-points) on 4 vCPUs (Intel Xeon), summing to 11 min.", "Together these used 8.3 vCPU-hours.", "These runs were for 6 cuts of its faces together."]}}